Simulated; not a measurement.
{"material": "amorphous As₂₈Sb₂₇Te₄₅", "family": "selector and phase-change alloys", "design": {"base": "Te", "second": "As", "second_percent": 28, "third": "Sb", "third_percent": 27, "fourth": null, "fourth_percent": 0}, "nominal_atomic_percent": {"As": 28.0, "Sb": 27.0, "Te": 45.0}, "method": "One cell of this glass, which learned potentials quenched from the melt and DFT then relaxed. One cell's values scatter about the glass's. The melts were cooled under a load, which was chosen to bring six trial glasses near their measured densities. So fast a quench leaves more disorder than a real glass has, and the composition may really crystallise or unmix. VASP then calculated the cells in r²SCAN+rVV10 at one k-point, without spin. A cell counts as relaxed if no force is over 0.15 eV/Å. A learned potential proposes how the ions follow a strain or a field, and directions in which it slides are pinned. That can leave one cell's modulus a fifth too high. The moduli are Voigt's averages, an upper bound. Neighbours are counted within 0.4 Å of the sum of their covalent radii but not across four-membered rings, and their means are over the atoms. The mean bond length averages each kind of bond's median. The formation energy is from the elements' crystals and molecules, whose runs had their own cutoff and k-meshes, with no correction. The electrons' responses are plain r²SCAN's. The spectrum is of independent electrons on a finer mesh, with the empty bands raised by HSE06's shift. Tauc's line is fitted where α is 100,000 to 400,000 per cm. The index is at 1550 nm, from that spectrum alone. The index leaves out the defects' absorption, below the Tauc gap or under 0.25 eV in r²SCAN. A nearly gapless cell's index can be a fifth from the others'.", "check_against_measurements": {"summary": "Against measurements on chalcogenide films and glasses, this method's mean error, and its root-mean-square error in a change, were: density 3% low and 4% (32 cases, and 1 with no value); Young's modulus 14% low and 20% (32 cases); index 7% high and 11% (18 cases); dielectric constant κ 4% high and 24% (8 cases, and 2 with no value); Tauc gap 22% low and 29% (27 cases). Over amorphous materials of all sorts, they were 1% high and 2% for 50 bond lengths, and 1% high and 13% for 53 coordination numbers. Between like materials the Tauc gap did no better than predicting no change. There were too few cases to judge dielectric constant κ. No formation energy or thermal conductivity was compared.", "properties": {"density": {"bar": "met", "least_change_taken_as_resolved": "10%"}, "Young's modulus": {"bar": "missed, with an error in a change of 20%, against a bar of 13% and 44% for predicting no change", "least_change_taken_as_resolved": "22%"}, "refractive index": {"bar": "missed, with an error in a change of 11%, against a bar of 3.5% and 22% for predicting no change", "least_change_taken_as_resolved": "13%"}, "mean bond length": {"bar": "missed, with an error in a change of 2.7% among films, against a bar of 2% and 22% for predicting no change", "least_change_taken_as_resolved": "4%"}, "mean coordination number": {"bar": "missed, with an error in a change of 13% (15% among films), against a bar of 10% and 69% for predicting no change", "least_change_taken_as_resolved": "17%"}}, "failed": {"Tauc gap, between like materials": "an error in a change of 29%, against a bar of 9% and 24% for predicting no change"}}, "atoms_in_the_cell": {"As": 27, "Sb": 27, "Te": 44}, "density_g_per_cm3": 5.719, "mean_coordination": 2.735, "mean_bond_length_angstrom": 2.777, "formation_energy_ev_per_atom": 0.059, "refractive_index": 4.98, "hse06_gap_between_levels_at_gamma_ev": 0.322, "failures": ["It gave no response to a field. Its gap in r²SCAN is under 0.25 eV, which is too narrow for a finite field.", "It gave no elastic constants. They came out unstable, which this method's noise can cause."], "structure_from_the_learned_potential": {"cubic_cell_side_angstrom": 14.462, "positions_angstrom": {"As": [[5.579, 2.58, 5.74], [11.717, 0.887, 5.73], [12.588, 0.645, 0.551], [13.977, 4.254, 1.403], [9.935, 9.626, 0.574], [6.682, 10.13, 13.567], [3.442, 13.68, 4.974], [12.907, 6.531, 6.993], [7.918, 10.875, 1.204], [5.069, 0.268, 6.541], [5.551, 8.054, 0.073], [3.523, 9.083, 1.123], [1.479, 13.939, 6.563], [13.406, 2.224, 6.978], [2.446, 12.372, 8.176], [9.794, 10.926, 11.788], [4.156, 7.539, 12.512], [6.738, 3.251, 7.815], [0.494, 1.924, 5.089], [6.597, 1.172, 9.159], [8.729, 8.109, 4.79], [11.451, 2.195, 13.502], [1.073, 6.148, 0.974], [13.15, 3.944, 13.565], [8.771, 8.935, 12.834], [13.977, 0.441, 8.547], [6.97, 7.738, 3.089]], "Sb": [[6.133, 5.579, 11.199], [7.989, 2.582, 0.587], [5.079, 9.754, 10.623], [7.836, 1.766, 11.477], [6.701, 5.132, 3.702], [12.261, 6.066, 11.912], [8.525, 13.478, 0.483], [8.737, 4.401, 10.565], [7.903, 1.558, 4.452], [1.125, 10.818, 9.898], [14.063, 11.426, 5.797], [14.309, 4.785, 8.58], [0.37, 14.282, 13.64], [1.741, 12.625, 2.524], [12.172, 11.195, 2.302], [3.995, 11.228, 5.908], [5.98, 7.411, 7.306], [4.802, 14.241, 13.662], [2.519, 2.102, 6.797], [12.647, 1.362, 11.029], [0.407, 4.563, 4.4], [4.006, 3.571, 0.249], [11.601, 9.745, 8.444], [8.754, 14.316, 8.136], [12.144, 9.678, 11.277], [12.223, 6.231, 2.052], [3.817, 13.98, 9.77]], "Te": [[0.06, 9.219, 7.839], [4.616, 7.012, 4.87], [5.792, 10.831, 3.69], [2.075, 0.766, 1.19], [10.084, 0.162, 3.021], [9.557, 5.217, 13.085], [11.823, 13.284, 7.335], [0.79, 2.751, 12.578], [3.588, 8.508, 8.58], [13.333, 12.219, 10.879], [6.005, 12.133, 9.187], [12.052, 4.825, 5.204], [11.291, 12.938, 14.187], [9.182, 7.323, 1.563], [9.881, 11.993, 3.885], [13.535, 13.407, 3.542], [7.172, 13.14, 12.377], [7.386, 9.818, 6.323], [2.982, 5.158, 2.509], [9.381, 3.775, 2.747], [1.926, 5.475, 6.616], [11.754, 3.712, 9.828], [1.855, 10.08, 4.464], [1.578, 2.163, 9.439], [4.718, 2.116, 12.095], [10.798, 7.024, 8.476], [0.306, 11.483, 0.341], [12.211, 9.478, 4.786], [6.445, 4.965, 0.296], [12.819, 7.794, 14.155], [8.374, 5.744, 6.008], [0.021, 7.632, 3.032], [4.795, 4.806, 8.787], [7.227, 13.467, 5.686], [6.029, 1.135, 2.115], [9.722, 2.249, 6.889], [2.78, 5.237, 12.727], [2.184, 9.154, 13.337], [3.026, 12.609, 12.107], [0.42, 6.728, 10.584], [10.146, 0.04, 10.831], [4.397, 11.579, 1.315], [7.367, 8.004, 10.233], [8.966, 10.818, 9.306]]}}, "structure_relaxed_by_dft": {"cubic_cell_side_angstrom": 14.694, "positions_angstrom": {"As": [[5.194, 2.372, 5.944], [12.129, 0.934, 6.097], [12.755, 0.522, 0.556], [13.964, 4.357, 1.652], [9.866, 9.732, 0.483], [6.69, 10.213, 13.503], [3.51, 13.887, 5.006], [13.143, 6.69, 7.234], [7.733, 10.864, 0.976], [5.189, 0.007, 6.638], [5.506, 8.261, 14.612], [3.566, 9.437, 1.013], [1.659, 14.245, 6.655], [13.813, 2.338, 7.291], [2.411, 12.491, 8.322], [9.873, 11.159, 11.951], [4.054, 7.748, 12.635], [6.649, 3.154, 7.845], [0.66, 2.014, 5.338], [6.843, 1.064, 9.191], [8.945, 8.019, 4.99], [11.637, 2.168, 13.798], [1.018, 6.052, 1.004], [13.318, 3.907, 14.0], [8.87, 9.078, 12.916], [14.491, 0.603, 8.983], [7.371, 7.766, 3.08]], "Sb": [[6.339, 5.766, 11.231], [8.181, 2.699, 0.621], [5.019, 9.878, 10.613], [8.063, 1.89, 11.431], [6.776, 5.218, 3.726], [12.45, 5.998, 12.343], [8.589, 13.414, 0.669], [8.85, 4.55, 10.408], [8.052, 1.622, 4.425], [1.1, 11.086, 10.194], [14.308, 11.551, 6.003], [14.646, 5.062, 8.885], [0.388, 14.428, 13.887], [1.702, 12.879, 2.63], [12.302, 11.444, 2.446], [4.051, 11.377, 5.949], [5.861, 7.399, 7.382], [5.034, 14.571, 13.775], [2.656, 2.133, 7.089], [12.879, 1.512, 11.292], [0.561, 4.635, 4.524], [4.196, 3.551, 0.121], [11.673, 9.887, 8.605], [9.044, 14.528, 8.113], [12.277, 9.967, 11.45], [12.405, 6.529, 2.327], [3.912, 14.043, 9.82]], "Te": [[14.624, 9.45, 8.17], [4.398, 6.829, 4.971], [5.765, 10.84, 3.697], [2.01, 0.748, 1.254], [10.339, 0.56, 3.151], [9.681, 5.347, 12.972], [12.283, 13.598, 7.736], [0.74, 2.72, 12.771], [3.55, 8.725, 8.453], [13.521, 12.486, 11.085], [6.165, 12.27, 9.378], [12.434, 4.917, 5.452], [11.329, 13.112, 14.385], [9.273, 7.292, 1.352], [9.877, 12.523, 3.674], [13.707, 13.572, 3.695], [7.45, 13.502, 12.71], [7.372, 9.72, 6.271], [3.012, 5.043, 2.389], [9.562, 3.892, 2.796], [2.153, 5.544, 6.738], [12.154, 3.873, 10.005], [1.846, 10.228, 4.632], [1.712, 2.273, 9.93], [5.039, 2.192, 12.128], [10.929, 7.139, 8.58], [0.302, 11.667, 0.466], [12.479, 9.701, 4.866], [6.588, 5.04, 0.302], [12.738, 7.888, 14.493], [8.342, 5.692, 6.145], [0.24, 7.652, 3.015], [4.834, 4.752, 9.022], [7.402, 13.706, 5.62], [6.163, 1.302, 2.132], [10.013, 2.271, 7.017], [2.945, 5.305, 12.904], [2.1, 9.359, 13.515], [3.223, 12.855, 12.297], [0.462, 6.918, 10.853], [10.436, 0.131, 10.741], [4.411, 11.922, 1.336], [7.36, 8.258, 10.164], [9.094, 11.148, 9.433]]}}, "run_times": ["melt and quench on a learned NEP in LAMMPS, and an anneal on PET-MAD-S 1.6, 6 runs (98 to 102 atoms): 1,030 to 1,570 s each on 4 vCPUs (AMD EPYC).", "r²SCAN+rVV10 relaxation in VASP, 6 runs (98 to 102 atoms): 710 to 2,574 s each on 16 vCPUs (AMD EPYC, Intel Xeon).", "r²SCAN response to a field in VASP (98 atoms): 6,892 s on 16 vCPUs (AMD EPYC).", "r²SCAN+rVV10 force constants in VASP (98 atoms): 493 s on 16 vCPUs (Intel Xeon).", "r²SCAN+rVV10 elastic constants in VASP, 5 runs (98 to 102 atoms): 985 to 1,616 s each on 16 vCPUs (AMD EPYC, Intel Xeon).", "HSE06 levels in VASP, 4 runs (98 to 102 atoms): 155 to 274 s each on 16 vCPUs (AMD EPYC, Intel Xeon).", "r²SCAN optical spectrum in VASP, 4 runs (98 to 102 atoms): 445 to 905 s each on 16 vCPUs (AMD EPYC, Intel Xeon).", "r²SCAN response to a field in VASP, with no result, 3 runs: 94 to 9,435 s each on 16 vCPUs (AMD EPYC).", "r²SCAN+rVV10 elastic constants in VASP, with no result: 1,751 s on 16 vCPUs (AMD EPYC)."]}